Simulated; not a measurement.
{"formula": "Ga2RhC4O4Cl7", "space_group": "P-1", "property": "relaxed structure and formation energy", "method": {"name": "r²SCAN+rVV10", "program": "dft", "known_error": "On crystals of molecules or chains in our tests, it missed measured formation enthalpies by 0.07 eV per atom and volumes by 3% on average. Its competing phases and elements may have used any of our builds. Put on one zero, their energies agreed within 0.13 meV per atom in nine of ten, but about one magnetic run in fifty ended in another state."}, "notes": ["A learned potential took the relaxation's first steps, and DFT finished it. No distortion of lower symmetry was looked for, except any that an order of spins or orbitals brings, so the crystal may be unstable against one.", "The hull is built from a list of measured and predicted phases of these elements, in the same method. Most of those were relaxed by a learned potential and then loosely by DFT, which in a few left the potential's cell as it was.", "In our tests the cohesive energies of 22 transition metals missed by 0.4 eV per atom on average, and a compound carries its elements' errors in proportion.", "The cohesive energy is relative to free atoms, and not to free molecules.", "A label such as Ga1 counts that element's sites, in the structure's order.", "Our list of phases has no other structure of this formula, so none was compared.", "In a crystal of molecules, the gap in r²SCAN+rVV10 was typically 35 to 45% narrower than by G₀W₀ in our tests."], "values": {"formation_energy_eV_per_atom": -1.01, "energy_above_hull_meV_per_atom": 156, "cohesive_energy_eV_per_atom": 4.53, "band_gap_eV": 2.28, "gap_is_direct": false, "least_direct_gap_eV": 2.3, "density_g_per_cm3": 2.54, "volume_Å3_per_atom": 21.89, "magnetic_order": "none", "dimensions_of_bonding": 0, "is_polar": false, "nearest_neighbours_Å": {"C–O": 1.13, "Rh–C": 1.95, "Ga–Cl": 2.14}, "neighbours": {"Ga1 and Ga2": "4 Cl at 2.14 to 2.35 Å [GaCl₄ tetrahedron, angles 101 to 116°]", "Rh1 and Rh2": "4 C at 1.95 Å [RhC₄ square]", "C1, C2, C3 and C4": "1 O at 1.13 Å and 1 Rh at 1.95 Å (O–C–Rh 177 to 179°)", "O1, O2, O3 and O4": "1 C at 1.13 Å", "Cl1, Cl2, Cl3, Cl4, Cl6 and Cl7": "1 Ga at 2.14 to 2.17 Å", "Cl5": "2 Ga at 2.29 and 2.35 Å (111° apart)"}, "shortest_distances_of_other_pairs_Å": {"Ga–Rh": 3.72, "Ga–Ga": 3.82}, "lowest_mixture_of_other_formulas": [{"formula": "GaRhCl6", "space_group": "C2", "share_of_atoms": 0.444, "formation_energy_eV_per_atom": -1.171, "structure_is_by_analogy": true}, {"formula": "CO2", "space_group": "Pa-3", "share_of_atoms": 0.25, "formation_energy_eV_per_atom": -1.384, "structure_is_from": "the Materials Project"}, {"formula": "GaOCl", "space_group": "Pca2_1", "share_of_atoms": 0.167, "formation_energy_eV_per_atom": -1.798, "structure_is_from": "the Materials Project"}, {"formula": "C", "share_of_atoms": 0.139}], "energy_above_that_mixture_meV_per_atom": 156}, "measured": ["Measured at an unlisted temperature: a = 9.624 Å, b = 9.649 Å, c = 10.133 Å, α = 76.13°, β = 77.38° and γ = 65.61° (Inorganic Chemistry 42, 3801, 2003; COD 4344289). The relaxed volume is 4.4% smaller. In the measured cell, the relaxed fractional coordinates put every atom within 0.09 Å of its measured place.", "Measured: volume 22.90 Å³/atom (diffraction)."], "structure": {"cell": {"a": 9.428, "b": 9.515, "c": 9.977, "alpha": 76.91, "beta": 78.16, "gamma": 65.67}, "sites": [["Ga", "2i", 0.068, 0.7054, 0.5735], ["Ga", "2i", 0.3094, 0.1618, 0.1754], ["Rh", "1a", 0, 0, 0], ["Rh", "1h", 0.5, 0.5, 0.5], ["C", "2i", 0.1475, 0.7828, 0.0204], ["C", "2i", 0.1506, 0.063, 0.8618], ["C", "2i", 0.4652, 0.4712, 0.7023], ["C", "2i", 0.4937, 0.295, 0.5129], ["O", "2i", 0.2307, 0.6566, 0.0346], ["O", "2i", 0.2359, 0.1004, 0.7803], ["O", "2i", 0.4443, 0.4498, 0.8191], ["O", "2i", 0.4894, 0.176, 0.526], ["Cl", "2i", 0.1165, 0.4634, 0.6555], ["Cl", "2i", 0.1288, 0.3172, 0.051], ["Cl", "2i", 0.1417, 0.7474, 0.3535], ["Cl", "2i", 0.1611, 0.8144, 0.6831], ["Cl", "2i", 0.1971, 0.1563, 0.4083], ["Cl", "2i", 0.3955, 0.9216, 0.1472], ["Cl", "2i", 0.4849, 0.2508, 0.1769]], "relaxed_in": "r²SCAN+rVV10", "before_relaxation": {"source": "a measured one from the Crystallography Open Database", "space_group": "P-1", "cell": {"a": 9.624, "b": 9.649, "c": 10.133, "alpha": 76.13, "beta": 77.38, "gamma": 65.61}, "sites": [["Ga", "2i", 0.0668, 0.7042, 0.5755], ["Ga", "2i", 0.3092, 0.165, 0.1748], ["Rh", "1a", 0, 0, 0], ["Rh", "1h", 0.5, 0.5, 0.5], ["C", "2i", 0.1473, 0.7831, 0.0197], ["C", "2i", 0.15, 0.0625, 0.8601], ["C", "2i", 0.4699, 0.4716, 0.7003], ["C", "2i", 0.4945, 0.2967, 0.5128], ["O", "2i", 0.2264, 0.6596, 0.0348], ["O", "2i", 0.2327, 0.0996, 0.7789], ["O", "2i", 0.4507, 0.4492, 0.8166], ["O", "2i", 0.4877, 0.1803, 0.5235], ["Cl", "2i", 0.1155, 0.465, 0.6582], ["Cl", "2i", 0.1366, 0.3183, 0.0495], ["Cl", "2i", 0.138, 0.7457, 0.3582], ["Cl", "2i", 0.1558, 0.8129, 0.6816], ["Cl", "2i", 0.1939, 0.1646, 0.4034], ["Cl", "2i", 0.391, 0.9269, 0.1522], ["Cl", "2i", 0.4846, 0.2477, 0.1754]]}}, "notes_on_the_results": {"notes": ["Through its 4 Cl, each Ga shares a corner with 1 Ga (Ga–Cl–Ga 111°). That count leaves out Rh, C and O.", "The strongest bonds, judged by their lengths, form separate Ga₂Cl₇ and RhC₄O₄ groups, and the shortest contact between those is O–O at 3.07 Å. That joins two of one kind of part, and not parts of different kinds.", "The formation energy is relative to α-Ga, fcc Rh, graphite, O₂ molecules and Cl₂ molecules.", "The relaxed crystal is itself among the listed phases, one from the Materials Project, and the Materials Project or the COD lists a sample in its space group.", "No moments survive from a start with parallel spins.", "The band gap is indirect, from the zone-boundary point k = (0.5, 0.5, 0) to the zone-boundary point k = (0.5, 0, 0.5). The least direct gap lies at the zone-boundary point k = (0.5, 0, 0.5). Here k is in the reciprocal axes of the conventional cell."]}, "run_times": {"relaxation_and_ground_state": ["The learned potential PET-MAD, first guess at the structure, which DFT may not use (36 atoms): 16 s on 4 vCPUs (AMD EPYC).", "r²SCAN+rVV10 single point (36 atoms, 18 k-points, spin-polarised): 21 s on 16 vCPUs (Intel Xeon).", "r²SCAN+rVV10 relaxation, 2 runs (36 atoms): 37 s (60 k-points, 2 steps) and 80 s (18 k-points, 10 steps) on 16 vCPUs (Intel Xeon).", "r²SCAN+rVV10 single point with band energies, 2 runs (36 atoms, 18 k-points): 46 s (bands at 45 k-points) and 61 s (bands at 70 k-points) on 16 vCPUs (Intel Xeon).", "Together these used 66 vCPU-minutes."]}}